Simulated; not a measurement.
{"formula": "Mn2Co4Zn2C", "space_group": "I4/mmm", "property": "electric field gradients and quadrupole couplings", "method": {"name": "r²SCAN", "program": "dft", "known_error": "In our tests on 74 crystals, none a known magnet or with a U, 83 quadrupole couplings lay typically 10% from the measured ones, but small ones can be far off, and in four salts with nearly degenerate d orbitals Fe's Mössbauer splittings were mostly 1.6 to 3 times too large."}, "notes": ["The gradients are for atoms at rest. Vzz is the tensor's principal value of largest size. A coupling is the size of eQVzz/h, for the isotope's tabulated quadrupole moment Q (Stone, IAEA, INDC(NDS)-0833, 2021).", "The gradients are those of the magnetic state, whose order, uneven filling of the orbitals or slight distortion can give a site a gradient or an asymmetry that the structure's symmetry forbids. Where it makes a site's atoms differ, the largest is given. An NQR line leaves out the hyperfine field of that order, which would split it.", "The remaining notes are on the crystal's structure and ground state.", "r²SCAN puts the magnetic metals Cr, Fe and Co too low in energy beside many of their compounds, so one that has been made can seem unstable, most of all where that element is among its competing phases.", "r²SCAN can give a metal moments that are too large, or that the real one lacks, and can choose the wrong order."], "caution": "Some of these results are doubtful; see the notes after them.", "values": {"sites": {"Mn": {"Vzz_1e21_V_per_m2": -6.09, "asymmetry": 0.0, "isotope": "55Mn", "quadrupole_coupling_size_MHz": 48.6, "highest_NQR_line_MHz": 14.6}, "Co": {"Vzz_1e21_V_per_m2": -4.94, "asymmetry": 0.61, "Vzz_axis": "at right angles to c (towards a neighbouring C)", "isotope": "59Co", "quadrupole_coupling_size_MHz": 50.2, "highest_NQR_line_MHz": 10.3}, "Zn": {"Vzz_1e21_V_per_m2": 0.84, "asymmetry": 0.0, "isotope": "67Zn", "quadrupole_coupling_size_MHz": 2.49, "highest_NQR_line_MHz": 0.746}, "C": {"Vzz_1e21_V_per_m2": -1.36, "asymmetry": 0.0}}}, "structure": {"cell": {"a": 5.382, "c": 6.953}, "sites": [["Mn", "4e", 0, 0, 0.2772], ["Co", "8h", 0.2511, 0.2511, 0], ["Zn", "4d", 0, 0.5, 0.25], ["C", "2a", 0, 0, 0]], "relaxed_in": "r²SCAN", "starting_structure": "a calculated one from the Alexandria database"}, "ground_state": {"method": "r²SCAN", "program": "dft", "energy_above_hull_meV_per_atom": 100, "magnetic_order": "ferromagnetic"}, "notes_on_the_results": {"notes": ["By Löwdin's projections, Co's d orbitals hold 7.87 electrons, and dxy + dx²−y² − (dxz + dyz)/2 − dz² is +0.12, with z along the axis of Vzz. These counts move charge from anions to cations, so they compare only between sites with like neighbours, and to about 0.03 electron. A positive imbalance makes Vzz more positive, but uneven p orbitals, which aren't counted, often outweigh it.", "At Mn, Zn and C, a coarser mesh of k-points may change the gradient by up to a quarter, or by 0.04 × 10²¹ V/m² where it is small."]}, "run_times": {"this_property": ["r²SCAN single point with electric field gradients, 2 runs (9 atoms, spin-polarised): 42 s (2,000 k-points) and 68 s (16×16×16 k-mesh) on 16 vCPUs (AMD EPYC).", "r²SCAN single point (9 atoms, 10×10×10 k-mesh, spin-polarised): 1.7 min on 4 vCPUs (AMD EPYC).", "Together these used 36 vCPU-minutes."]}}